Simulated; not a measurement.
{"formula": "ZrTiCSb", "space_group": "P-6m2", "property": "electric field gradients and quadrupole couplings", "method": {"name": "r²SCAN", "program": "dft", "known_error": "In our tests on 74 crystals, 83 quadrupole couplings of various elements lay typically 10% from the measured ones, and within 25% four times in five, though small ones can be far off."}, "notes": ["The gradients are for atoms at rest. Vzz is the tensor's principal value of largest size. A coupling is the size of eQVzz/h, for the isotope's tabulated quadrupole moment Q (Stone, IAEA, INDC(NDS)-0833, 2021). A site's number counts its element's sites in the structure's order.", "Spin–orbit coupling is left out, which can move the gradients at and beside Sb. In our tests it moved some heavy elements' by next to nothing, and Bi's in Bi₂Se₃ by over half."], "caution": "Some of these results are doubtful; see the notes after them.", "values": {"sites": {"Zr": {"Vzz_1e21_V_per_m2": 3.47, "asymmetry": 0.0, "isotope": "91Zr", "quadrupole_coupling_size_MHz": 14.8, "highest_NQR_line_MHz": 4.43}, "Ti": {"Vzz_1e21_V_per_m2": 1.08, "asymmetry": 0.0, "isotope": "49Ti", "quadrupole_coupling_size_MHz": 6.45, "highest_NQR_line_MHz": 1.38}, "C": {"Vzz_1e21_V_per_m2": 0.17, "asymmetry": 0.0}, "Sb1": {"Vzz_1e21_V_per_m2": -23.4, "asymmetry": 0.0, "Vzz_axis": "along c", "isotope": "121Sb", "quadrupole_coupling_size_MHz": 307, "highest_NQR_line_MHz": 92.1}, "Sb2": {"Vzz_1e21_V_per_m2": -24.0, "asymmetry": 0.0, "Vzz_axis": "along c", "isotope": "121Sb", "quadrupole_coupling_size_MHz": 315, "highest_NQR_line_MHz": 94.6}}}, "structure": {"cell": {"a": 3.351, "c": 13.539}, "sites": [["Zr", "2g", 0, 0, 0.3278], ["Ti", "2h", "1/3", "2/3", 0.1571], ["C", "2i", "2/3", "1/3", 0.2344], ["Sb", "1a", 0, 0, 0], ["Sb", "1d", "1/3", "2/3", 0.5]], "relaxed_in": "r²SCAN", "starting_structure": "a calculated one from the Open Quantum Materials Database"}, "ground_state": {"method": "r²SCAN", "program": "dft", "energy_above_hull_meV_per_atom": 85, "magnetic_order": "none"}, "notes_on_the_results": {"notes": ["By Löwdin's projections, Sb1's p orbital along the axis of Vzz holds 1.38 electrons, and the two across it 1.14 each on average; Sb2's p orbital along the axis of Vzz holds 1.34 electrons, and the two across it 1.11 each on average. These counts move charge from anions to cations, so they compare only between sites with like neighbours, and to about 0.03 electron. In our tests such counts followed large changes of a gradient, but not always those of about 10%.", "At Zr, Ti and C, a coarser mesh of k-points may change the gradient by up to a quarter, or by 0.04 × 10²¹ V/m² where it is small."]}, "run_times": {"this_property": ["r²SCAN single point with electric field gradients (8 atoms, 3,456 k-points): 20 s on 16 vCPUs (Intel Xeon).", "r²SCAN single point with electric field gradients (8 atoms, 1,805 k-points): 47 s on 4 vCPUs (Intel Xeon).", "r²SCAN single point (8 atoms, 900 k-points): 46 s on 4 vCPUs (Intel Xeon).", "Together these used 12 vCPU-minutes."]}}